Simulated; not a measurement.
{"formula": "W3Te4Se2", "space_group": "P-6m2", "property": "band gap", "method": {"name": "HSE06, without phonons or spin–orbit coupling, but for the values that name the coupling", "program": "dft", "known_error": "In our tests on 27 semiconductors to which it gave under 1 eV, HSE06 missed the measured gap by 0.2 eV on average."}, "notes": ["The change that spin–orbit coupling makes to the gap is from HSE06 made self-consistent with it.", "The gap with the coupling is the one to compare with measurement.", "In our tests on 16 gaps under 4 eV, HSE06 with the coupling was 0.2 eV narrower than measured on average, and it can be 1 eV narrower in an ionic crystal.", "The remaining notes are on the crystal's structure and ground state.", "The ground state's two gaps alone don't show whether spin–orbit coupling has inverted the bands."], "structure": {"cell": {"a": 3.451, "c": 21.527}, "sites": [["W", "1a", 0, 0, 0], ["W", "2h", "1/3", "2/3", 0.3166], ["Te", "2g", 0, 0, 0.2314], ["Te", "2g", 0, 0, 0.4018], ["Se", "2h", "1/3", "2/3", 0.075]], "relaxed_in": "r²SCAN+rVV10", "starting_structure": "a calculated one from the Alexandria database"}, "values": {"band_gap_eV": 0.71, "gap_type": "direct", "valence_top_at": "H", "conduction_bottom_at": "H", "least_direct_gap_eV": 0.71, "band_gap_with_spin_orbit_eV": 0.36, "least_direct_gap_with_spin_orbit_eV": 0.36}, "ground_state": {"method": "r²SCAN+rVV10", "program": "dft", "energy_above_hull_meV_per_atom": 62, "band_gap_eV": 0.46, "band_gap_with_spin_orbit_eV": 0.19, "magnetic_order": "none"}, "notes_on_the_results": {"notes": ["The conduction bands are as low at K, to within 0.01 eV."]}, "run_times": {"this_property": ["HSE06 single point with band energies, 2 runs (9 atoms): 30 s (49 k-points, bands at 6 k-points) and 51 s (128 k-points, bands at 3 k-points) on 16 vCPUs (AMD EPYC).", "HSE06 single point, 2 runs (9 atoms): 17 s (49 k-points) and 32 s (128 k-points) on 16 vCPUs (AMD EPYC).", "HSE06+SOC single point with band energies, 2 runs (9 atoms, 49 k-points): 2.0 min (bands at 2 k-points) and 2.8 min (bands at 3 k-points) on 32 vCPUs (AMD EPYC).", "Together these used 3.2 vCPU-hours."]}}